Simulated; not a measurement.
{"formula": "MgTiO3", "space_group": "R3c", "property": "point defect", "of": {"defect": "Ti on Mg's site"}, "method": {"name": "DD-RSH-CAM supercell at one k-point, with the atoms held where r²SCAN left them after a search in PBEsol, and corrected for its size", "program": "Our DFT code for the hybrid's energies, with VASP 6.6.1 for the search and the defect's orbitals, our DFT code for the band gap and the permittivities, and pydefect 0.10.1 for the correction", "known_error": "This sort of defect wasn't checked systematically, but donors' levels deeper than 0.1 eV were 0.4 eV from measured ones on average, and anion vacancies' 0.2 eV. Those checks against measurement, and any on this hybrid's levels in the notes, took its energies from VASP, and weren't repeated with our DFT code's, which are used here."}, "notes": ["Charges from +2 to −2 were calculated, in a supercell of 80 atoms whose images lie 10.1 Å apart. There, at one mean-value k-point, away from Γ, VASP relaxed 17 defect structures with PBEsol, and then, with r²SCAN, the best at each charge that the defect held. A relaxation stops, often at its first step in the second functional, once it is predicted to gain under 4 meV more in the first or 8 meV in the second, and that gain is counted. One that runs out of steps may have up to 50 meV left. The size correction (after Kumagai and Oba) uses a static permittivity of 17 to 24 by axis.", "Where Ti has a partly filled d or f shell, its levels are less sure, since its structures and spins are r²SCAN's, and a hybrid too can misplace such a shell.", "Each charge's spin was chosen in PBEsol, at a k-point that splits degenerate levels, so a higher one may be the true one. Only the nearest neighbours are listed, so longer bonds may be left out.", "The remaining notes are on the crystal's structure and ground state.", "In a wide-gap oxide of Ti, V, Nb, Ta, Mo or W, the gap in r²SCAN is typically 0 to 15% below the measured edge of absorption, by our tests."], "caution": "Some of these results are doubtful; see the notes after them.", "values": {"host_band_gap_eV": 6.45, "stable_charges": [2, 1, -1], "further_charges_may_be_stable": true, "transition_levels": [{"charges": "+2/+1", "above_valence_band_eV": 4.38, "below_conduction_band_eV": 2.07}, {"charges": "+1/-1", "above_valence_band_eV": 5.47, "below_conduction_band_eV": 0.99}]}, "structure": {"cell": {"a": 5.069, "c": 13.74}, "sites": [["Mg", "6a", 0, 0, 0], ["Ti", "6a", 0, 0, 0.2141], ["O", "18b", 0.0426, 0.3465, 0.2735]], "relaxed_in": "r²SCAN", "starting_structure": "a calculated one from the Materials Cloud three-dimensional crystals database, as copied in the data set Massive Atomic Diversity"}, "ground_state": {"method": "r²SCAN", "program": "our DFT code", "energy_above_hull_meV_per_atom": 21, "magnetic_order": "none"}, "notes_on_the_results": {"notes": ["VASP then ran DD-RSH-CAM on five of the defect's structures and on the perfect cell, with the atoms held. Those are the states that were stable in r²SCAN or might become so, and the hybrid hasn't tested any other charge. The valence-band top is the perfect cell's highest level, moved by r²SCAN's step from its k-point to the true top, and the gap of 6.5 eV is DD-RSH-CAM's by our DFT code. DD-RSH-CAM's share of exact exchange falls from 100% at short range to 21% at long range, which is the inverse of the crystal's electronic permittivity, and is half way between at 0.3 Å. Where a band edge is made of d levels whose shell isn't full, DD-RSH-CAM's gap can be far too wide: by 1 to 3 eV in the monoxides from MnO to NiO (Liu et al., 2020, J. Phys.: Condens. Matter 32, 015502). In our tests it is 0.7 eV too wide in TiO₂, whose shell is empty, and in LiCoO₂, whose cobalt has no moment, it is 6.5 eV where HSE06 gives 4.2. Our DFT code then ran each of VASP's DD-RSH-CAM supercells again, with its own PAW files, starting from VASP's spins, and sought no other spin. The hybrid's energies and forces, the potentials for its size corrections and the perfect cell's levels are all our DFT code's. VASP's runs give only the shapes and heights of the defect's orbitals, which decide whether a state counts, and the atoms' shares of the spin.", "As the Fermi level rises through the gap, the defect's charge goes from +2 to +1, then −1. (+2/+1) lies 4.38 eV above the valence-band top and 2.07 eV below the conduction-band bottom. (+1/−1) lies 5.47 eV above the valence-band top and 0.99 eV below the conduction-band bottom. It takes more than one electron at once, but there the charge 0 lies 0.05 eV higher, so near that a negative U isn't shown.", "At a charge of +2, it has 6 O at 1.92 to 2.06 Å, where Mg had 6 O at 2.05 to 2.14 Å. At a charge of +1, with one unpaired electron and 94% of the atoms' spin on one Ti, it has 6 O at 1.98 to 2.07 Å, where Mg had 6 O at 2.05 to 2.14 Å. At a charge of −1, with three unpaired electrons and 93% of the atoms' spin on three Ti, it has 6 O at 2.02 to 2.08 Å, where Mg had 6 O at 2.05 to 2.14 Å.", "At a charge of 0, DD-RSH-CAM leaves a force of 3.0 eV/Å, net of any in the perfect cell, on an atom of a localised state that misses being stable by 0.05 eV, so that state might gain up to some tenths of an eV by relaxing.", "The remaining notes are on the crystal's structure and ground state.", "The crystal lies 21 meV per atom above another structure of this formula, a measured one (COD 9003758) in space group R-3."]}, "run_times": {"this_property": ["Our DFT code, r²SCAN DFPT permittivity and Born charges with their ground state (10 atoms, 108 k-points, further k-points of its own for the field's response): 13 s on 4 vCPUs (AMD EPYC).", "Our DFT code, RPA@r²SCAN dielectric matrix at one q-point with its ground state (10 atoms, 9 k-points, 915 empty bands, 150 eV screening cutoff): 11 s on 16 vCPUs (AMD EPYC).", "Our DFT code, DD-RSH-CAM single point (10 atoms, 4×4×4 k-mesh): 14 s on 16 vCPUs (AMD EPYC).", "Our DFT code, DD-RSH-CAM's screened stand-in single point with band energies (10 atoms, 4×4×4 k-mesh, bands at 4 k-points): 26 s on 16 vCPUs (AMD EPYC).", "Our DFT code, r²SCAN single point (10 atoms, 108 k-points): 6 s on 4 vCPUs (AMD EPYC).", "Our DFT code, HSE06 single point with band energies (10 atoms, 4×4×4 k-mesh, bands at 4 k-points): 18 s on 16 vCPUs (AMD EPYC).", "Our DFT code, r²SCAN single point with band energies (10 atoms, 6×6×6 k-mesh, bands at 4 k-points): 10 s on 4 vCPUs (AMD EPYC).", "Our DFT code, r²SCAN DFPT Γ-point phonons, permittivity and Born charges with their ground state (10 atoms, 108 k-points, further k-points of its own for the field's response): 14 s on 16 vCPUs (AMD EPYC).", "pydefect, finite-size charge corrections, 23 runs: 2 to 4 s each on 4 vCPUs, summing to 63 s.", "Our DFT code, DD-RSH-CAM single point of a supercell, 6 runs (80 atoms, 1 k-point): from 2.8 min to 41 min (spin-polarised) on 4 vCPUs (Intel Xeon), summing to 1.7 h.", "Its runs, timed or not, include those on the perfect crystal, and the semilocal search for the defect's structures."]}}